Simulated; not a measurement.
{"formula": "Ti2NbSb2", "space_group": "Cmc2_1", "property": "magnetic ground state among collinear orders", "method": {"name": "r²SCAN", "program": "dft", "known_error": "On metals with no moment on V to Ni or in an f shell in our tests, it told rightly whether a magnet has a net moment or is an antiferromagnet in 4 of 7, gave moments to 7 of 18 that have no magnetic order, and made weak magnets' moments several times too large. Its competing phases and elements may have used any of our builds. Put on one zero, their energies agreed within 0.13 meV per atom in nine of ten, but about one magnetic run in fifty ended in another state."}, "notes": ["The moments are spins alone, and a site's is that within a sphere whose radius is about 0.4 of its atom's shortest bond.", "A label such as Ti1 counts that element's sites, in the structure's order.", "The values with spin–orbit coupling rest on a further run, with no atom moved and the spins started along c. All the others leave it out."], "values": {"magnetic_order": "antiferromagnetic", "kind_of_order_is_decided_in_this_method": false, "net_moment_μB_per_formula_unit": 0.0, "site_moments_μB": {"Ti1": [0.09, -0.09], "Ti2": [0.31, -0.31], "Nb": [0.03, -0.03]}, "with_spin_orbit": {"sizes_of_spin_moments_μB": {"Ti": {"from": 0.09, "to": 0.3}}}, "without_it_on_the_same_k_points": {"sizes_of_spin_moments_μB": {"Ti": {"from": 0.09, "to": 0.3}}}}, "structure": {"cell": {"a": 3.968, "b": 15.127, "c": 6.77}, "sites": [["Ti", "4a", 0, 0.0268, 0], ["Ti", "4a", 0, 0.1726, 0.3449], ["Nb", "4a", 0, 0.3662, 0.1613], ["Sb", "4a", 0, 0.2036, 0.9319], ["Sb", "4a", 0, 0.4518, 0.7783]], "relaxed_in": "r²SCAN", "starting_structure": "a calculated one from the Alexandria database"}, "ground_state": {"method": "r²SCAN", "program": "dft", "energy_above_hull_meV_per_atom": 91}, "notes_on_the_results": {"notes": ["The magnetic order is undecided, since the lowest states are too close to rank with confidence. The values are for one of them. Spins are opposed in all of the Ti2–Ti2 pairs at 3.97 Å and in half at 4.57 Å. The spins form (110) layers 1.3 to 2.5 Å apart, two up and two down. Only some starts reach its moments, and DFT often gives such a metal moments that the real one lacks, so this one's may not be real.", "This is the lowest state found from 11 collinear starts. With the full k-points, and relaxed only where that promised a gain, this state lies 1.3 meV per magnetic atom below the state without moments. Relaxing this order promised next to no gain, so its structure is the one to which the parallel start relaxed. The atoms that count as magnetic here are half of the Ti."]}}